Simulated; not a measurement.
{"step": "SiH2N(C(CH3)(NCH3))(CH3)* → SiHN(C(CH3)(NCH3))(CH3)* + H*", "face": "NiSi₂(111)", "about": "Part of a network of reactions for the thermal atomic layer deposition of NiSi2 on itself. The slab was cut from the crystal at rev-vdW-DF2's lattice (a = 5.437 Å), and is 10.9 Å thick, with its lowest 50% of atoms held and Si outermost. In rev-vdW-DF2 it had the lowest surface energy of 18 endings of 9 low-index faces that aren't polar, each in its smallest cell, at chemical potentials midway between those of the film's equilibria with its two neighbouring solids. In rev-vdW-DF2's tests of this slab with Cl, CO and an adatom, a finer k-mesh than the energies' moved an energy of adsorption by up to 0.02 eV (2.5%), a wider cell (where the site was the same) by 0.009 eV (1.1%), and more held layers by 0.01 eV (1.2%), where the percentages are of those energies' mean size.", "method": "Plane-wave PAW DFT in our DFT code. rev-vdW-DF2 made the structures and vibrations, from starts that learned potentials proposed, and r²SCAN+rVV10, optB88-vdW and RPBE are single points on those structures. optB88-vdW is close kin to rev-vdW-DF2, so their agreement shows little, and RPBE has no dispersion, so it binds large fragments too weakly. A star marks what is adsorbed. Each fragment is alone in its cell on a clean face, where a film that grows is crowded and rough. Energies are electronic, with no zero-point energy unless they say so. The slab is Ni36Si72, with its lowest 54 atoms held, in a cell of 1.15 nm² by 30 Å, with a dipole correction. Its k-mesh is 2×2 shifted for structures and 3×3 shifted for energies, which are extrapolated from a Gaussian smearing of 0.2 eV. Each energy had a search for lower electronic states. rev-vdW-DF2's also tested for a magnet, and the other methods have spin only where it found one. Wavenumbers are with the slab held still, so by the reduced mass the stretch of a bond to one of its atoms is too low, by up to about half where that atom is much the lighter. Reactants and products are each at their lowest found, and apart, from runs that aren't among those timed here. Atoms count as bonded within 1.22 times the sum of their covalent radii plus 0.1 Å, and hollows of different stacking aren't told apart.", "search": "The learned potential PET-MAD began 18 scans and 40 guesses with the bonds half made, and refined the lowest, which it also tried at 24 other places. Another learned potential climbed from 32 copies of the lowest tops. DFT tried 1 of the lowest paths, and a lower one may exist. Moves between sites and conformers are taken to be faster than the step. One calculator jumped between all these structures, which is the likely cause of any warning on its trajectory's energy.", "known_errors": ["Against 15 barriers of small molecules on Ru, Rh, Ir and NiAl, derived from measurements (three are those of functionals that match molecular beams, one of them RPBE), the mean absolute error was 0.41 eV (46% of the mean size) in rev-vdW-DF2, 0.50 (55%) in r²SCAN+rVV10, 0.35 (39%) in optB88-vdW and 0.16 (18%) in RPBE. On average rev-vdW-DF2 put the 7 from the gas 0.56 eV (77%) too low, the 5 splittings on the surface 0.29 eV (31%) too low and the 3 recombinations 0.28 eV (22%) too high. In rev-vdW-DF2, 29 differences between them of over 0.2 eV (0.87 on average) were 58% off, and 86% had the right sign. So rev-vdW-DF2 missed our pass mark (0.2 eV and 25%, with differences under 50% off and 85% right in sign). RPBE met it. Trends between faces are barely tested. No measured case had a halogen, a precursor or a large ligand, or was on Mo or a silicide.", "A random 162 steps were searched again on PET-MAD alone, about three times as hard and from another seed. In rev-vdW-DF2 its top was over 0.1 eV lower (about 14% of a typical barrier) in 24, and that much higher in 11. Only 10 of the lower ones were converged saddles that lead to the products, and those were at most 0.5 eV lower.", "As a test of the program alone, VASP made r²SCAN+rVV10 single points on the same structures for 1099 steps of smaller fragments without spin. Its barriers differed from our DFT code's by a mean 0.004 eV (0.6% of their mean size), and by at most 0.03."], "outcome": "The top is a saddle that was converged on DFT's forces, with a negative curvature along its mode. DFT relaxations from its two sides gave the structures before and after it. Those could stop at 0.05 eV/Å, so either may be a shelf and no true minimum.", "top_above_the_reactants_eV": {"rev-vdW-DF2": 0.52, "r²SCAN+rVV10": 0.52, "optB88-vdW": 0.63, "RPBE": 0.55, "range": "0.11 eV, 20% of their mean size (0.11 eV without RPBE)"}, "reaction_energy_eV": {"rev-vdW-DF2": -0.04, "r²SCAN+rVV10": -0.15, "optB88-vdW": 0.01, "RPBE": -0.03, "range": "0.16 eV, of values near zero (0.16 eV without RPBE)", "signs": "too near zero to tell"}, "rates": {"about": "By transition-state theory, at kT/h over the highest in free energy of the top and the two sides, with no tunnelling, diffusion or count of equivalent paths. Where two fragments meet, a constant is per site, and is to be multiplied by both coverages. The adsorbate's atoms vibrate harmonically on a rigid slab, with imaginary modes and those under 50 cm⁻¹ raised to that, which understates the entropy of what is loosely bound.", "°C": [200, 300, 400], "forward": {"rev-vdW-DF2_zero_point_change_to_the_top_eV": -0.06, "rev-vdW-DF2_prefactor_over_the_top_at_300_°C_per_s": "2.3e+12", "log10_rate_constant_per_s": {"rev-vdW-DF2": [7.4, 8.3, 9.0], "r²SCAN+rVV10": [7.4, 8.3, 9.0], "optB88-vdW": [6.3, 7.4, 8.2], "RPBE": [7.2, 8.1, 8.8], "range": [1.1, 0.9, 0.8], "range_without_RPBE": [1.1, 0.9, 0.8]}}, "backward": {"rev-vdW-DF2_zero_point_change_to_the_top_eV": -0.05, "rev-vdW-DF2_prefactor_over_the_top_at_300_°C_per_s": "5.2e+12", "log10_rate_constant_per_s": {"rev-vdW-DF2": [7.2, 8.2, 8.9], "r²SCAN+rVV10": [6.0, 7.2, 8.1], "optB88-vdW": [6.7, 7.7, 8.5], "RPBE": [7.1, 8.1, 8.8], "range": [1.2, 1.0, 0.8], "range_without_RPBE": [1.2, 1.0, 0.8]}}}, "in_rev-vdW-DF2": {"apart": {"SiH2N(C(CH3)(NCH3))(CH3)*": "N to 1 Si; Si to 1 Si", "SiHN(C(CH3)(NCH3))(CH3)*": "N to 1 Si; Si to 1 Ni and 1 Si", "H*": "H to 1 Si"}, "along_the_path": {"before": {"eV_against_the_top_on_the_structures_mesh": -0.53, "parting_Si16–H17_Å": 1.5, "bonded": "N to 1 Si; Si to 1 Ni and 2 Si"}, "top": {"eV_against_the_top_on_the_structures_mesh": 0.0, "parting_Si16–H17_Å": 1.69, "bonded": "N to 1 Si; Si to 1 Ni and 2 Si; H to 1 Si"}, "after": {"eV_against_the_top_on_the_structures_mesh": -0.65, "parting_Si16–H17_Å": 2.96, "bonded": "N to 1 Si; Si to 1 Ni and 1 Si; H to 1 Si"}}, "at_the_top": {"bonds_to_the_slab_Å": {"N5–Si(s)": [1.88], "Si16–Ni(s)": [2.25], "Si16–Si(s)": [2.49, 2.67], "H17–Si(s)": [1.86]}, "own_bonds_Å": {"C1–N5": 1.47, "N5–C6": 1.35, "C6–C7": 1.5, "C6–N11": 1.34, "N11–C12": 1.47, "N11–Si16": 1.82, "Si16–H17": 1.69, "Si16–H18": 1.5}, "bader_charge_e": -0.27, "bader_charges_e": {"C1": 0.3, "N5": -1.38, "C6": 1.01, "C7": 0.02, "N11": -1.42, "C12": 0.32, "Si16": 1.8}, "work_function_eV": {"clean": 4.74, "with_it": 3.32}, "d_band_centre_of_the_bonded_atoms_when_clean_eV": -2.67, "largest_move_of_a_slab_atom_Å": 0.15, "wavenumbers_cm-1": "615i 58 66 93 119 122 160 189 208 214 246 271 299 323 373 407 448 503 522 558 661 731 835 949 968 999 1026 1088 1093 1113 1130 1159 1285 1349 1360 1384 1409 1411 1431 1440 1442 1443 1457 1510 2088 2893 2932 2950 2989 2995 3016 3022 3051 3062", "structure_Å": "C1 0.00 0.00 2.49; H2 -1.02 0.13 2.11; H3 -0.04 -0.02 3.59; H4 0.60 0.87 2.16; N5 0.52 -1.27 1.97; C6 1.43 -1.90 2.74; C7 2.30 -1.12 3.68; H8 1.97 -1.22 4.73; H9 3.33 -1.48 3.62; H10 2.30 -0.05 3.41; N11 1.58 -3.22 2.64; C12 2.66 -3.89 3.39; H13 2.62 -3.64 4.46; H14 3.64 -3.62 2.98; H15 2.53 -4.98 3.28; Si16 0.60 -4.26 1.51; H17 -1.07 -4.19 1.76; H18 0.65 -5.60 2.18; Si(s) 0.42 -1.49 0.10; Ni(s) 0.44 -3.70 -0.66; Si(s) -1.60 -4.80 0.09; Si(s) 2.47 -4.88 -0.01"}}, "run_times": ["a search for a fragment's poses with the learned potential PET-MAD (126 atoms): 1,285 s on 16 vCPUs (AMD EPYC).", "a search for a step's saddles with the learned potential PET-MAD (126 atoms): 1,796 s on 16 vCPUs (AMD EPYC).", "rev-vdW-DF2 search for a saddle and its ends in our DFT code, with the learned potential PET-MAD choosing the steps (126 atoms): 485 s on 16 vCPUs (AMD EPYC).", "rev-vdW-DF2 relaxation of a slab in our DFT code (108 atoms): 33 s on 16 vCPUs (AMD EPYC).", "rev-vdW-DF2 single point on a slab in our DFT code, with a search for lower electronic states, 3 runs (108 to 126 atoms): 26 to 335 s each on 16 vCPUs (AMD EPYC).", "r²SCAN+rVV10 single point on a slab in our DFT code, with a search for lower electronic states, 2 runs (108 to 126 atoms): 154 to 269 s each on 16 vCPUs (AMD EPYC).", "optB88-vdW single point on a slab in our DFT code, with a search for lower electronic states, 2 runs (108 to 126 atoms): 47 to 280 s each on 16 vCPUs (AMD EPYC, Intel Xeon).", "RPBE single point on a slab in our DFT code, with a search for lower electronic states, 2 runs (108 to 126 atoms): 34 to 79 s each on 16 vCPUs (AMD EPYC).", "searches for saddles and their ends with a learned potential, and not DFT (126 atoms): 28 s on one shared H100.", "rev-vdW-DF2 force constants of an adsorbate by finite differences in our DFT code, 3 runs (126 atoms): 781 to 2,020 s each on 16 vCPUs (AMD EPYC, Intel Xeon)."]}